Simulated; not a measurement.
{"formula": "K2MoO3(SeO3)", "space_group": "P2_1/c", "property": "electronic permittivity and Born charges", "method": {"name": "HSE06 perturbation theory, with the ions held, on the structure from r²SCAN", "program": "dft", "known_error": "In our tests of HSE06 on 19 crystals without moments, the electronic permittivity was typically 2% from the measured one, and at worst 35% too low."}, "notes": ["The indices and the reflectance, at normal incidence, hold well below the gap and above the vibrations, and the polarisability is by Clausius and Mossotti's relation. A single permittivity is a mean over directions, and the single index and the reflectance follow from the mean electronic permittivity. The principal indices are listed lowest first, and the birefringence is their spread.", "Tensors have x along a and y in the plane of a and b, and a Born tensor is that of the atom at its site's listed position, with a row for each direction of the field. An element's sites are numbered in the structure's order.", "The structure's stability wasn't tested in HSE06.", "The remaining notes are on the crystal's structure and ground state.", "In a wide-gap oxide of Ti, V, Nb, Ta, Mo or W, the gap in r²SCAN is typically 0 to 15% below the measured edge of absorption, by our tests."], "structure": {"cell": {"a": 6.097, "b": 15.323, "c": 7.588, "beta": 112.36}, "sites": [["K", "4e", 0.1088, 0.0553, 0.3135], ["K", "4e", 0.3535, 0.699, 0.1092], ["Mo", "4e", 0.4639, 0.0627, 0.8151], ["Se", "4e", 0.1013, 0.1731, 0.8814], ["O", "4e", 0.0529, 0.2291, 0.281], ["O", "4e", 0.1044, 0.1048, 0.6982], ["O", "4e", 0.2883, 0.5192, 0.4924], ["O", "4e", 0.3716, 0.5226, 0.151], ["O", "4e", 0.4073, 0.1632, 0.9946], ["O", "4e", 0.4118, 0.6369, 0.7933]], "relaxed_in": "r²SCAN", "starting_structure": "a measured one from the Crystallography Open Database"}, "values": {"electronic_permittivity": 2.85, "refractive_index": 1.69, "principal_refractive_indices": [1.658, 1.675, 1.733], "birefringence": 0.075, "reflectance_below_the_gap": 0.066, "electronic_polarisability_Å3_per_formula_unit": 14.9, "electronic_permittivity_tensor": [[2.79, 0, 0.03], [0, 3.0, 0], [0.03, 0, 2.76]], "born_charges_e": [{"site": "K1", "mean": 1.28, "tensor": [[1.23, 0.11, 0.07], [0.01, 1.23, 0.02], [0.13, 0.12, 1.4]]}, {"site": "K2", "mean": 1.32, "tensor": [[1.22, 0.02, 0], [-0.03, 1.45, 0.18], [0, -0.08, 1.29]]}, {"site": "Mo", "mean": 4.3, "tensor": [[3.61, -0.1, -0.08], [-0.16, 4.89, -0.75], [-0.03, -0.61, 4.4]]}, {"site": "Se", "mean": 2.38, "tensor": [[2.54, -0.79, 0.19], [-0.83, 2.92, 0.09], [0.17, -0.2, 1.68]]}, {"site": "O1", "mean": -1.45, "tensor": [[-0.99, -0.54, -0.13], [0.13, -2.28, -0.71], [0.15, -0.44, -1.09]]}, {"site": "O2", "mean": -1.56, "tensor": [[-1.83, 0.54, -0.11], [0.92, -1.53, -0.46], [-0.07, -0.12, -1.3]]}, {"site": "O3", "mean": -1.66, "tensor": [[-1.29, -0.18, -0.46], [-0.22, -1.44, -1.19], [-0.55, -1.0, -2.25]]}, {"site": "O4", "mean": -1.46, "tensor": [[-0.74, 0.07, -0.15], [0.13, -1.81, 0.87], [-0.06, 1.08, -1.82]]}, {"site": "O5", "mean": -1.53, "tensor": [[-1.87, 0.5, 0.09], [0.69, -1.55, -0.38], [-0.3, -0.2, -1.17]]}, {"site": "O6", "mean": -1.62, "tensor": [[-1.86, 1.01, 0.57], [0.83, -1.87, -0.63], [0.56, -0.73, -1.13]]}]}, "ground_state": {"method": "r²SCAN", "program": "dft", "energy_above_hull_meV_per_atom": 0, "magnetic_order": "none"}, "run_times": {"this_property": ["HSE06 single point (40 atoms, 6 k-points): 41 s on 16 vCPUs (Intel Xeon).", "HSE06 DFPT permittivity and Born charges with their ground state (40 atoms, 6 k-points, further k-points of its own for the field's response): 3.9 min on 32 vCPUs (Intel Xeon).", "Together these used 2.3 vCPU-hours."]}}